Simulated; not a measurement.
{"formula": "Ba2ThPoO6", "space_group": "R-3", "property": "refractive index and optical absorption", "method": {"name": "r²SCAN by independent particles, moved to HSE06's gap, without excitons, local fields, phonons or spin–orbit coupling", "program": "dft", "known_error": "In our tests on 54 crystals with direct gaps over 1.2 eV, it missed the refractive index measured below the gap by 3% on average, while Abbe numbers were about a quarter too high, and absorption near the edge was often only half the measured."}, "notes": ["If p, d or f levels of Po form a band edge, spin–orbit coupling mixes them, which can shrink the spread between polarisations.", "The onsets share the error of HSE06's gap. We have no test against measurement on compounds of Po or At, and in our tests on 56 of Tl, Pb or Bi, HSE06 without spin–orbit coupling missed the measured gap by 0.5 eV on average, and was usually too wide.", "Coordinates of k are in the reciprocal axes of the conventional cell.", "The remaining notes are on the crystal's structure and ground state.", "Rough estimates, from structures that learned potentials relaxed, put some other structures of this formula higher, and DFT didn't calculate them.", "Nearly all the compounds of Po from which the hull is built are copies of like elements' compounds, so a missing competing phase is likelier than usual.", "Without spin–orbit coupling, the gap in r²SCAN of a compound of Pb, Bi or Po can be far wider than the real one, as it is in PbTe and Bi₂Te₃.", "With spin–orbit coupling a gap in r²SCAN is usually too narrow, so it needn't be nearer the real one than the gap without."], "caution": "Some of these results are doubtful; see the notes after them.", "structure": {"cell": {"a": 6.332, "c": 15.267}, "sites": [["Ba", "6c", 0, 0, 0.2522], ["Th", "3a", 0, 0, 0], ["Po", "3b", 0, 0, 0.5], ["O", "18f", 0.0055, 0.4267, 0.2501]], "relaxed_in": "r²SCAN", "starting_structure": "a guess, made by putting other elements into another crystal's structure, with its cell estimated from like compounds, by learned potentials and a fit to DFT's volumes"}, "values": {"refractive_index_at_long_wavelengths": 2.14, "electronic_permittivity": 4.59, "refractive_index_at_589_nm": 2.21, "refractive_index_at_589_nm_by_polarisation": {"across c": 2.22, "along c": 2.19}, "birefringence_at_long_wavelengths": 0.034, "birefringence_at_589_nm": 0.032, "abbe_number": 23, "onset_of_direct_absorption_at_1_per_μm_eV": 4.04, "onset_above_band_gap_eV": 0.02, "onset_of_direct_absorption_at_10_per_μm_eV": 4.39, "direct_absorption_at_589_nm_per_μm": 0, "efficiency_of_an_ideal_solar_cell_0.5_μm_thick_by_direct_absorption_percent": 0.0}, "ground_state": {"method": "r²SCAN", "program": "dft", "energy_above_hull_meV_per_atom": 14, "magnetic_order": "none"}, "notes_on_the_results": {"notes": ["Every transition is moved up by 0.62 eV, which makes the least direct gap 4.03 eV, as in HSE06. That is also its band gap.", "The transition across r²SCAN's least direct gap, at the zone-boundary point k = (0.5, 0, 0.5), is allowed: its Kane energy 2|p|²/m is 1.39 eV, as a mean over polarisations (0.49 across c and 3.2 along c).", "Some polarisation reaches 1 per μm at 4.03 eV, and at 4.13 eV all of them do, a spread of 0.11 eV. By axis, it is first reached at 4.13 eV across c and 4.03 eV along c.", "Up to 11 eV, the mean ε₂, smoothed by 0.1 eV, has peaks of 3.2 at 5.0 eV, 8.3 at 6.6 eV and 7.7 at 7.9 eV.", "Spin–orbit coupling, which is left out, narrows the least direct gap by 1.09 eV, and may move the onsets by as much. A solar cell's efficiency could be far from this one."]}, "run_times": {"this_property": ["HSE06 single point with band energies (10 atoms, 3×3×3 k-mesh, bands at 4 k-points): 20 s on 16 vCPUs (Intel Xeon).", "r²SCAN single point with independent-particle optics, 2 runs (10 atoms, 98 k-points): 9 s (1 k-point for the optics, 40 empty bands) and 95 s (58 empty bands, k·p interpolation between the k-points) on 4 vCPUs (AMD EPYC).", "Together these used 12 vCPU-minutes."]}}